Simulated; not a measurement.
{"formula": "Ca2AuZn2As3", "space_group": "P6_3/mmc", "property": "band gap", "method": {"name": "HSE06, without phonons or spin–orbit coupling, but for the values that name the coupling", "program": "dft", "known_error": "In our tests HSE06 closed several narrow gaps, of up to 0.3 eV, and an optical one of 0.75 eV. A zero can also be false where the real crystal has a lower symmetry."}, "caution": "The crystal's structure or ground state is in some doubt; see the notes after the results.", "values": {"band_gap_eV": 0.0, "band_gap_with_spin_orbit_eV": 0.0}, "structure": {"cell": {"a": 4.289, "c": 21.811}, "sites": [["Ca", "4e", 0, 0, 0.1572], ["Au", "2c", "1/3", "2/3", 0.25], ["Zn", "4f", "1/3", "2/3", 0.5422], ["As", "2d", "1/3", "2/3", 0.75], ["As", "4f", "1/3", "2/3", 0.0754]], "relaxed_in": "r²SCAN", "starting_structure": "a calculated one, made by putting other elements into a structure from the Materials Project or the Crystallography Open Database and relaxing it with the learned potential PET-OMat"}, "ground_state": {"method": "r²SCAN", "program": "dft", "energy_above_hull_meV_per_atom": 23, "band_gap_eV": 0.0, "band_gap_with_spin_orbit_eV": 0.0, "magnetic_order": "none"}, "notes_on_the_results": {"notes": ["The bands touch, cross or nearly do, so any gap is under 0.05 eV.", "The band edges aren't followed once the gap has closed, so how far the bands overlap or have crossed is unknown.", "When HSE06 is made self-consistent with spin–orbit coupling, any gap is still under 0.05 eV.", "The remaining notes are on the crystal's structure and ground state.", "The ground state's bands, in r²SCAN, touch or overlap only slightly, and that functional can close a real gap."]}, "run_times": {"this_property": ["HSE06 single point with band energies (16 atoms, 98 k-points, bands at 5 k-points): 99 s on 16 vCPUs (AMD EPYC).", "HSE06+SOC single point with band energies, 4 runs (16 atoms, 98 k-points): from 10 min (bands at 1 k-point) to 18 min (bands at 14 k-points) on 16 vCPUs, summing to 57 min.", "Together these used 16 vCPU-hours."]}}